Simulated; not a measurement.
{"formula": "SrAg2Se2", "space_group": "I4/mmm", "property": "elastic stiffness", "method": {"name": "r²SCAN, from the stresses under strains of about 1% with the atoms relaxed, at 0 K", "program": "dft", "known_error": "In our tests of r²SCAN on semiconductors and insulators without moments, the bulk modulus was typically 6% from the measured one (167 crystals), and the shear modulus 4%, mostly too high (57)."}, "notes": ["The constants are the independent ones, in Voigt's notation, with x along a and y in the plane of a and b.", "The first three moduli are a polycrystal's, as Hill's means of Reuss's and Voigt's bounds, and they give the sound speeds and the Debye temperature. The hydrostatic bulk modulus is a single crystal's, in the limit of zero pressure. The minimum conductivity is Cahill's estimate of what vibrations alone would carry in the same solid fully disordered, at high temperature, and isn't the crystal's.", "An elastically stable crystal can still have unstable vibrations.", "The remaining notes are on the crystal's structure and ground state.", "r²SCAN puts Cu's and Ag's filled d levels too high, so such a compound's gap is typically 0.6 to 1.1 eV too narrow, and can close."], "caution": "Some of these results are doubtful; see the notes after them.", "structure": {"cell": {"a": 4.061, "c": 14.306}, "sites": [["Ag", "4d", 0, 0.5, 0.25], ["Sr", "2a", 0, 0, 0], ["Se", "4e", 0, 0, 0.3837]], "relaxed_in": "r²SCAN", "starting_structure": "a calculated one from the Alexandria database"}, "values": {"bulk_modulus_GPa": 56.6, "shear_modulus_GPa": 18.2, "young_modulus_GPa": 49.2, "poisson_ratio": 0.36, "elastically_stable": true, "elastic_constants_GPa": {"C11": 100, "C12": 31.3, "C13": 35.6, "C33": 104, "C44": 8.6, "C66": 22.5}, "density_g_per_cm3": 6.49, "hydrostatic_bulk_modulus_GPa": 56.5, "bulk_modulus_bounds_GPa": [56.5, 56.6], "shear_modulus_bounds_GPa": [14.9, 21.4], "universal_anisotropy_index": 2.2, "bulk_over_shear_modulus": 3.12, "young_moduli_along_x_y_z_GPa": [83.8, 83.8, 85.2], "linear_compressibilities_along_x_y_z_per_TPa": [6.15, 6.15, 5.38], "longitudinal_sound_speed_km_per_s": 3.53, "transverse_sound_speed_km_per_s": 1.67, "mean_sound_speed_km_per_s": 1.88, "debye_temperature_K": 195, "minimum_lattice_thermal_conductivity_W_per_m_K": 0.46}, "ground_state": {"method": "r²SCAN", "program": "dft", "energy_above_hull_meV_per_atom": 75, "magnetic_order": "none"}, "notes_on_the_results": {"notes": ["The crystal is so anisotropic that its polycrystal's shear modulus, and what follows from that, is only a rough guide.", "The remaining notes are on the crystal's structure and ground state.", "Another structure of this formula, one from OQMD in space group P-3m1, lies 74 meV per atom below the crystal."]}, "run_times": {"this_property": ["r²SCAN relaxation in a fixed cell for the elastic constants, 2 runs (5 atoms, 400 k-points, 4 steps): 7 to 21 s each on 16 vCPUs.", "r²SCAN relaxation in a fixed cell for the elastic constants, 3 runs (5 atoms, 400 k-points): from 13 s (1 step) to 20 s (3 steps) on 4 vCPUs (Intel Xeon), summing to 52 s.", "Together these used 11 vCPU-minutes."]}}